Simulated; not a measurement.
{"formula": "CaCrF4", "space_group": "I4/mcm", "property": "magnetocrystalline anisotropy and orbital moments", "method": {"name": "r²SCAN with spin–orbit coupling, in the projected form, by second variation, without the spins' canting", "program": "dft", "known_error": "Our tests hardly cover such a crystal, and so don't give its error. r²SCAN has no unique form for spins that can tilt. On 60 random magnets with small cells, in the DFT code but with older PAW data and coarser k-meshes, the spin–orbit part in its multicollinear form, which we trust less, differed from the projected form's by a median of 21%, and had the other sign for 6."}, "notes": ["These values belong to the calculated collinear order, which may well not be the real one, and another order would have others.", "The anisotropy is for 0 K, and includes the dipolar energy. We haven't tested the orbital moments against measurements.", "The remaining notes are on the crystal's structure and ground state.", "In our tests on five chlorides and bromides, the gap in r²SCAN with a U was up to 1.5 eV too narrow. We have tested no fluoride, whose gap may be several eV too narrow.", "r²SCAN+U can choose the wrong magnetic order, or give one to a crystal that really has none."], "caution": "Some of these results are doubtful; see the notes after them.", "structure": {"cell": {"a": 5.421, "c": 10.592}, "sites": [["Ca", "4a", 0, 0, 0.25], ["Cr", "4d", 0, 0.5, 0], ["F", "16l", 0.185, 0.685, 0.13]], "relaxed_in": "r²SCAN+U (U = 1 eV on Cr)", "starting_structure": "a calculated one from the Alexandria database"}, "values": {"anisotropy_constant_MJ_per_m3": -0.48, "anisotropy_energy_meV_per_magnetic_atom": -0.23, "easy_plane_at_right_angles_to": "c", "direction_is_clear_of_the_known_error": null, "field_that_turns_it_out_of_the_plane_T": 2.0, "spin_magnetisation_T": 0.6, "orbital_moments_μB": {"spins along c": {"Cr": -0.01}, "spins along a": {"Cr": -0.021}}}, "ground_state": {"method": "r²SCAN+U", "program": "dft", "energy_above_hull_meV_per_atom": 0, "magnetic_order": "ferromagnetic", "kind_of_order_is_decided_in_this_method": false}, "notes_on_the_results": {"notes": ["These values may be far off, even in sign, since it is an insulator whose Cr has 4 of one spin's d orbitals, and none of the other's, over 80% full.", "Spin–orbit coupling is added to the collinear state by second variation. In r²SCAN the spin moments within atomic spheres are Cr 3.08 μB. This calculation leaves out the U, so its moments and gap differ from the ground state's. Without spin–orbit coupling, and on a rough k-mesh, the gap is about 2.5 eV.", "The spins come out lying in the plane at right angles to c. Along c they cost 0.232 meV per magnetic atom more, so K = −0.48 MJ/m³. In our tests on insulators semilocal functionals have missed by as much as this K, so which direction is easiest is in some doubt.", "In meV per magnetic atom, the energy along a less that along c is made of −0.202 from spin–orbit coupling in second variation and −0.030 from the dipolar fields between the atoms (without a sample's shape). Half the change in each element's spin–orbit energy is Ca +0.000, Cr −0.207, F +0.005. That splits what two elements cause together equally between them, and would add up to the first part if second order were exact.", "Orbital moments are means over a site's atoms, projected on orthogonalised (Löwdin) atomic orbitals, in second variation, and positive where parallel to the atom's spin.", "As a magnet it has no easy axis, and so no magnetic hardness.", "The dipolar part is summed over the spin density of the run without spin–orbit coupling. It leaves out each atom's field on itself, taking an atom to be all the points that lie nearest to it. With touching spheres as the atoms, it would be −0.050 meV per magnetic atom, in place of −0.030.", "In its projected form, r²SCAN sees the spin density only along the direction that is being tested, so a tilt of the spins away from that direction has no exchange field. Symmetry lets the spins cant when they lie along some of these directions. The projected form leaves out the energy of that canting, which can exceed the whole anisotropy, and reverse its sign. Second variation in the multicollinear form, which includes canting but can also give an ion a false anisotropy, above all one of spin ½, would make the whole energy along a less that along c −0.198 meV per magnetic atom, in place of −0.232.", "The finest k-mesh has 600 points, with a smearing of 0.05 eV. The directions are compared by their free energies at that smearing. The PAW data and the cutoff, of 627 eV, are the defaults of the DFT code.", "The remaining notes are on the crystal's structure and ground state.", "The lowest calculated mixture of competing phases rests on the fitted energy of Cr, with which that metal's compounds are usually off by 0.1 eV for each of its atoms, and seldom by over 0.3. Alloys and other metal-rich compounds of Cr are left out in r²SCAN+U, and one of them might lower the mixture.", "The magnetic order is undecided, since the lowest states are too close to rank with confidence.", "The gap depends on the order: in r²SCAN+U and on the same k-points, another state, with opposed spins and no net moment, has a gap that is 0.17 eV wider."]}, "run_times": {"this_property": ["r²SCAN single point (12 atoms, 75 k-points, spin-polarised): 24 s on 4 vCPUs (Intel Xeon).", "NumPy and SciPy, dipolar sum over the spin density: 14 s on 4 vCPUs (Intel Xeon).", "r²SCAN single point with force-theorem magnetic anisotropy, continued from the converged state, 2 runs (12 atoms, 75 k-points, 600-point k-mesh for the non-self-consistent bands, spin-polarised): 3.2 to 3.9 min each on 4 vCPUs (Intel Xeon).", "Together these used 31 vCPU-minutes."]}}